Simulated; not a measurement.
{"series": "AlN with n Mg on cation sites and n Hf on cation sites, in a cell of 48 formula units, as a film at +3% strain", "what_changes": "the number n", "about": "These values are gathered from the members' own records, and the series may have further members that aren't given here. A pair of members is compared in the methods that have both. The methods disagree on it if two put it in opposite orders, each by more than any stated margin, and it's otherwise too close to tell if one is within that margin. Signs are counted likewise. A percentage is null where the mean size is within the margin. Agreement between methods doesn't show that they're right.", "quantities": [{"quantity": "the wurtzite phase's gap, in eV", "methods_and_checks": ["DFT, from structures that the learned potential PET-MAD proposed. Each semilocal functional has its own relaxations, and any other method is a single point on those of r²SCAN+rVV10. A film is a bulk cell, strained from its own composition's stress-free wurtzite phase. The gap counts a defect's level. The nearest checks against measurements follow. The HSE06 gap, against AlScN, AlBN, AlYN and ZnMgO films: 12% off on 13 values (mark 10%); the changes are 39% off; 7 of 8 go the right way. This missed our marks."], "members": [{"member": "n = 0 (Al48N48)", "r²SCAN+rVV10": 4.26, "r²SCAN": 4.27, "PBEsol": 3.51, "LDA": 3.8, "HSE06": 4.99, "G₀W₀@r²SCAN": 5.73}, {"member": "n = 4 (Al40Mg4Hf4N48)", "r²SCAN+rVV10": 3.05, "r²SCAN": 3.08, "PBEsol": 2.6, "LDA": 2.58, "HSE06": 3.83}, {"member": "n = 8 (Al32Mg8Hf8N48)", "r²SCAN+rVV10": 2.38, "r²SCAN": 2.42, "PBEsol": 1.94, "LDA": 1.85, "HSE06": 3.18}], "agreement": {"margin": 0.03, "all methods": {"on_each_member's_sign": {"agree": 3, "disagree": 0}, "on_each_pair's_order": {"agree": 3, "disagree": 0}}, "r²SCAN against r²SCAN+rVV10": {"on_each_member's_sign": {"agree": 3, "disagree": 0}, "on_each_pair's_order": {"agree": 3, "disagree": 0}, "mean_difference": 0.0267, "mean_absolute_difference_as_percent_of_the_mean_size": 0.8, "mean_absolute_difference_in_changes_between_members_as_percent_of_their_mean_size": 1.6}, "PBEsol against r²SCAN+rVV10": {"on_each_member's_sign": {"agree": 3, "disagree": 0}, "on_each_pair's_order": {"agree": 3, "disagree": 0}, "mean_difference": -0.547, "mean_absolute_difference_as_percent_of_the_mean_size": 16.9, "mean_absolute_difference_in_changes_between_members_as_percent_of_their_mean_size": 16.5}, "LDA against r²SCAN+rVV10": {"on_each_member's_sign": {"agree": 3, "disagree": 0}, "on_each_pair's_order": {"agree": 3, "disagree": 0}, "mean_difference": -0.487, "mean_absolute_difference_as_percent_of_the_mean_size": 15.1, "mean_absolute_difference_in_changes_between_members_as_percent_of_their_mean_size": 3.7}, "HSE06 against r²SCAN+rVV10": {"on_each_member's_sign": {"agree": 3, "disagree": 0}, "on_each_pair's_order": {"agree": 3, "disagree": 0}, "mean_difference": 0.77, "mean_absolute_difference_as_percent_of_the_mean_size": 23.8, "mean_absolute_difference_in_changes_between_members_as_percent_of_their_mean_size": 3.7}}}, {"quantity": "the barrier to uniform reversal by the layered hexagonal structure, in meV per formula unit", "methods_and_checks": ["DFT, from structures that the learned potential PET-MAD proposed. Each semilocal functional has its own relaxations, and any other method is a single point on those of r²SCAN+rVV10. A film is a bulk cell, strained from its own composition's stress-free wurtzite phase. A barrier is its top over the starting state, so it leaves out the larger climb from any lower structure on the way. Barriers have no measured values. The nearest checks against measurements follow, for r²SCAN+rVV10. The steepest slope of a uniform reversal's energy against its polarisation, in stress-free cells, against alloy films' coercive fields: 4.0 times as large on 9 values (mark 50%). This missed our marks. In clamped AlScN it's 6 times. Films switch by nuclei and moving walls. That slope's relative changes, against those of coercive fields: the changes are 39% off; 12 of 14 go the right way. This met our marks."], "members": [{"member": "n = 0 (Al48N48)", "r²SCAN+rVV10": 212.6, "r²SCAN": 221.2, "PBEsol": 183.5, "LDA": 182.8, "HSE06": 211.9, "RPA@r²SCAN": 219.0}, {"member": "n = 4 (Al40Mg4Hf4N48)", "r²SCAN+rVV10": 132.9, "r²SCAN": 141.6, "PBEsol": 106.3, "LDA": 102.3, "HSE06": 135.3}, {"member": "n = 8 (Al32Mg8Hf8N48)", "r²SCAN+rVV10": 84.2, "r²SCAN": 94.0, "PBEsol": 60.1, "LDA": 53.9, "HSE06": 89.7}], "agreement": {"margin": 2.0, "all methods": {"on_each_member's_sign": {"agree": 3, "disagree": 0}, "on_each_pair's_order": {"agree": 3, "disagree": 0}}, "r²SCAN against r²SCAN+rVV10": {"on_each_member's_sign": {"agree": 3, "disagree": 0}, "on_each_pair's_order": {"agree": 3, "disagree": 0}, "mean_difference": 9.03, "mean_absolute_difference_as_percent_of_the_mean_size": 6.3, "mean_absolute_difference_in_changes_between_members_as_percent_of_their_mean_size": 0.9}, "PBEsol against r²SCAN+rVV10": {"on_each_member's_sign": {"agree": 3, "disagree": 0}, "on_each_pair's_order": {"agree": 3, "disagree": 0}, "mean_difference": -26.6, "mean_absolute_difference_as_percent_of_the_mean_size": 18.6, "mean_absolute_difference_in_changes_between_members_as_percent_of_their_mean_size": 3.9}, "LDA against r²SCAN+rVV10": {"on_each_member's_sign": {"agree": 3, "disagree": 0}, "on_each_pair's_order": {"agree": 3, "disagree": 0}, "mean_difference": -30.2, "mean_absolute_difference_as_percent_of_the_mean_size": 21.1, "mean_absolute_difference_in_changes_between_members_as_percent_of_their_mean_size": 0.6}, "HSE06 against r²SCAN+rVV10": {"on_each_member's_sign": {"agree": 3, "disagree": 0}, "on_each_pair's_order": {"agree": 3, "disagree": 0}, "mean_difference": 2.4, "mean_absolute_difference_as_percent_of_the_mean_size": 2.0, "mean_absolute_difference_in_changes_between_members_as_percent_of_their_mean_size": 4.8}}}, {"quantity": "the barrier on the lowest free path found, in meV per formula unit", "methods_and_checks": ["DFT, from structures that the learned potential PET-MAD proposed. Each semilocal functional has its own relaxations, and any other method is a single point on those of r²SCAN+rVV10. A film is a bulk cell, strained from its own composition's stress-free wurtzite phase. A barrier is its top over the starting state, so it leaves out the larger climb from any lower structure on the way. On a free path the rows of atoms needn't reverse in step, so its barrier depends on the cell's size. The main method is r²SCAN+rVV10. The other methods have only the saddle that is highest in the main one. Barriers have no measured values. The nearest checks against measurements follow, for r²SCAN+rVV10. The steepest slope of a uniform reversal's energy against its polarisation, in stress-free cells, against alloy films' coercive fields: 4.0 times as large on 9 values (mark 50%). This missed our marks. In clamped AlScN it's 6 times. Films switch by nuclei and moving walls. That slope's relative changes, against those of coercive fields: the changes are 39% off; 12 of 14 go the right way. This met our marks."], "members": [{"member": "n = 0 (Al48N48)", "r²SCAN+rVV10": 81.3, "r²SCAN": 78.8, "PBEsol": 78.1, "LDA": 80.9, "HSE06": 79.1}, {"member": "n = 4 (Al40Mg4Hf4N48)", "r²SCAN+rVV10": 65.4, "r²SCAN": 64.2, "PBEsol": 61.7, "LDA": 63.0, "HSE06": 64.0}, {"member": "n = 8 (Al32Mg8Hf8N48)", "r²SCAN+rVV10": 46.6, "r²SCAN": 46.6, "PBEsol": 42.4, "LDA": 41.7, "HSE06": 46.0}], "agreement": {"margin": 2.0, "all methods": {"on_each_member's_sign": {"agree": 3, "disagree": 0}, "on_each_pair's_order": {"agree": 3, "disagree": 0}}, "r²SCAN against r²SCAN+rVV10": {"on_each_member's_sign": {"agree": 3, "disagree": 0}, "on_each_pair's_order": {"agree": 3, "disagree": 0}, "mean_difference": -1.23, "mean_absolute_difference_as_percent_of_the_mean_size": 1.9, "mean_absolute_difference_in_changes_between_members_as_percent_of_their_mean_size": 7.2}, "PBEsol against r²SCAN+rVV10": {"on_each_member's_sign": {"agree": 3, "disagree": 0}, "on_each_pair's_order": {"agree": 3, "disagree": 0}, "mean_difference": -3.7, "mean_absolute_difference_as_percent_of_the_mean_size": 5.7, "mean_absolute_difference_in_changes_between_members_as_percent_of_their_mean_size": 2.9}, "LDA against r²SCAN+rVV10": {"on_each_member's_sign": {"agree": 3, "disagree": 0}, "on_each_pair's_order": {"agree": 3, "disagree": 0}, "mean_difference": -2.57, "mean_absolute_difference_as_percent_of_the_mean_size": 4.0, "mean_absolute_difference_in_changes_between_members_as_percent_of_their_mean_size": 13.0}, "HSE06 against r²SCAN+rVV10": {"on_each_member's_sign": {"agree": 3, "disagree": 0}, "on_each_pair's_order": {"agree": 3, "disagree": 0}, "mean_difference": -1.4, "mean_absolute_difference_as_percent_of_the_mean_size": 2.2, "mean_absolute_difference_in_changes_between_members_as_percent_of_their_mean_size": 4.6}}}, {"quantity": "the polarisation that reverses by the layered hexagonal structure, in μC/cm²", "methods_and_checks": ["DFT, from structures that the learned potential PET-MAD proposed. Each semilocal functional has its own relaxations, and any other method is a single point on those of r²SCAN+rVV10. A film is a bulk cell, strained from its own composition's stress-free wurtzite phase. The nearest checks against measurements follow, for r²SCAN+rVV10. The polarisation, against the remanent one of AlScN, AlBN, AlYN, AlGdN, GaScN and ZnMgO films: 7% off on 15 values (mark 10%); the changes are 37% off; 6 of 6 go the right way. This met our marks."], "members": [{"member": "n = 0 (Al48N48)", "r²SCAN+rVV10": 121.0, "r²SCAN": 120.8, "PBEsol": 119.1, "LDA": 120.9}, {"member": "n = 4 (Al40Mg4Hf4N48)", "r²SCAN+rVV10": 107.2, "r²SCAN": 107.7, "PBEsol": 104.8, "LDA": 105.9}, {"member": "n = 8 (Al32Mg8Hf8N48)", "r²SCAN+rVV10": 95.0, "r²SCAN": 96.4, "PBEsol": 91.7, "LDA": 91.4}], "agreement": {"margin": 0.3, "all methods": {"on_each_member's_sign": {"agree": 3, "disagree": 0}, "on_each_pair's_order": {"agree": 3, "disagree": 0}}, "r²SCAN against r²SCAN+rVV10": {"on_each_member's_sign": {"agree": 3, "disagree": 0}, "on_each_pair's_order": {"agree": 3, "disagree": 0}, "mean_difference": 0.567, "mean_absolute_difference_as_percent_of_the_mean_size": 0.6, "mean_absolute_difference_in_changes_between_members_as_percent_of_their_mean_size": 6.2}, "PBEsol against r²SCAN+rVV10": {"on_each_member's_sign": {"agree": 3, "disagree": 0}, "on_each_pair's_order": {"agree": 3, "disagree": 0}, "mean_difference": -2.53, "mean_absolute_difference_as_percent_of_the_mean_size": 2.4, "mean_absolute_difference_in_changes_between_members_as_percent_of_their_mean_size": 5.4}, "LDA against r²SCAN+rVV10": {"on_each_member's_sign": {"agree": 3, "disagree": 0}, "on_each_pair's_order": {"agree": 3, "disagree": 0}, "mean_difference": -1.67, "mean_absolute_difference_as_percent_of_the_mean_size": 1.5, "mean_absolute_difference_in_changes_between_members_as_percent_of_their_mean_size": 13.5}}}]}